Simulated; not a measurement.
{"formula": "Fe3V(PO4)4", "space_group": "Pm", "property": "magnetic ground state among collinear orders", "method": {"name": "r²SCAN+U (U = 2.5 eV on Fe and 1 eV on V)", "program": "dft", "known_error": "On oxides and halides with a U in our tests, it told rightly whether a magnet has a net moment or is an antiferromagnet in 158 of 184, missed measured ordered moments by 0.3 μB on average, and gave an order to 10 of 11 that really have none. Its competing phases and elements may have used any of our builds. Put on one zero, their energies agreed within 0.13 meV per atom in nine of ten, but about one magnetic run in fifty ended in another state."}, "notes": ["The moments are spins alone, and a site's is that within a sphere whose radius is about 0.4 of its atom's shortest bond.", "A label such as Fe1 counts that element's sites, in the structure's order.", "In our tests on oxides, the gap in r²SCAN with a U missed measured ones by 0.5 eV on average, and was about as often too wide as too narrow."], "caution": "Some of these results are doubtful; see the notes after them.", "values": {"magnetic_order": "antiferromagnetic", "kind_of_order_is_decided_in_this_method": true, "net_moment_μB_per_formula_unit": 0.0, "site_moments_μB": {"Fe1": [3.97, -3.97], "Fe2": [3.96, -3.96], "Fe3": [3.97, -3.97], "V": [1.49, -1.49], "O1": [0.09, -0.09], "O2": [0.09, -0.09], "O3": [0.09, -0.09], "O4": [0.07, -0.07], "O6": [0.07, -0.07], "O8": [0.1, -0.1], "O10": [0.06, -0.06], "O12": [0.06, -0.06]}, "list_of_orders": [{"order": "the ground state's order (spins opposed in all of the Fe2–V pairs at 3.77 Å, all of the Fe1–Fe3 pairs at 3.81 Å, all of the Fe2–V pairs at 3.84 Å, none of the Fe3–V pairs at 5.30 Å and half of the Fe1–Fe2 pairs at 5.34 Å)", "energy_meV_per_magnetic_atom": -44}, {"order": "spins opposed in all of the Fe2–V pairs at 3.77 Å, all of the Fe1–Fe3 pairs at 3.81 Å, all of the Fe2–V pairs at 3.84 Å, none of the Fe3–V pairs at 5.30 Å and none of the Fe1–Fe2 pairs at 5.34 Å", "energy_meV_per_magnetic_atom": -43}, {"order": "spins opposed in all of the Fe2–V pairs at 3.77 Å, all of the Fe1–Fe3 pairs at 3.81 Å, all of the Fe2–V pairs at 3.84 Å, all of the Fe3–V pairs at 5.30 Å and all of the Fe1–Fe2 pairs at 5.34 Å", "energy_meV_per_magnetic_atom": -43}, {"order": "Fe opposed to V (spins opposed in all of the Fe2–V pairs at 3.77 Å, none of the Fe1–Fe3 pairs at 3.81 Å, all of the Fe2–V pairs at 3.84 Å, all of the Fe3–V pairs at 5.30 Å and none of the Fe1–Fe2 pairs at 5.34 Å)", "energy_meV_per_magnetic_atom": -17.6}, {"order": "parallel spins", "energy_meV_per_magnetic_atom": 0}]}, "structure": {"cell": {"a": 4.824, "b": 5.812, "c": 9.878, "beta": 89.78}, "sites": [["Fe", "1a", 0, 0, 0], ["Fe", "1a", 0.4215, 0, 0.4985], ["Fe", "1b", 0.5009, 0.5, 0.9522], ["V", "1b", 0.9306, 0.5, 0.4565], ["P", "1a", 0.5537, 0, 0.8206], ["P", "1a", 0.8661, 0, 0.3216], ["P", "1b", 0.0521, 0.5, 0.1301], ["P", "1b", 0.3642, 0.5, 0.6319], ["O", "1a", 0.1759, 0, 0.3459], ["O", "1a", 0.244, 0, 0.8454], ["O", "1a", 0.616, 0, 0.6702], ["O", "1a", 0.8054, 0, 0.1709], ["O", "1b", 0.1103, 0.5, 0.2803], ["O", "1b", 0.3018, 0.5, 0.7817], ["O", "1b", 0.6719, 0.5, 0.6049], ["O", "1b", 0.7429, 0.5, 0.1055], ["O", "2c", 0.2004, 0.2956, 0.0556], ["O", "2c", 0.2158, 0.2957, 0.557], ["O", "2c", 0.7005, 0.2047, 0.895], ["O", "2c", 0.719, 0.2052, 0.3953]], "relaxed_in": "r²SCAN+U (U = 2.5 eV on Fe and 1 eV on V)", "starting_structure": "a calculated one from the Materials Project"}, "ground_state": {"method": "r²SCAN+U", "program": "dft", "energy_above_hull_meV_per_atom": 12}, "notes_on_the_results": {"notes": ["By their coarse meshes of k-points, the list's energies can be several meV off.", "Spins are opposed in all of the Fe2–V pairs at 3.77 Å and in all of the Fe1–Fe3 pairs at 3.81 Å.", "This is the lowest state found from 37 collinear starts. The list's distances and energies, per Fe or V atom, are from rougher runs with fewer k-points, on the structure relaxed from parallel spins. With the two compared states relaxed and with the full k-points, this state lies 46 meV per Fe or V atom below parallel spins. The list leaves out further states, from −42 up.", "The electrons with a U may settle in several states, and this is the lowest that a search found in this cell."]}}